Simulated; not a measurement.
{"formula": "La4CoPdI2", "space_group": "P2/m", "property": "orbital make-up of the electronic states", "method": {"name": "r²SCAN+rVV10, with Löwdin's projections of the states", "program": "our DFT code", "known_error": "In our tests on 61 crystals, our DFT code and VASP agreed within 0.05 eV on a centre and 1 point on a share nine times in ten, but another choice of orbitals often changes a share by 10 to 60% of itself, and typically moves a centre by 0.1 eV, or by 0.3 for an early metal's d and 0.7 for a metal's p."}, "notes": ["Our DFT code projects the states on free atoms' orbitals, made orthogonal by Löwdin's method, and our own script averages over energy, so counts and shares are approximate.", "A shell's centre is the mean energy of the middle 80% of its filled states, over all its element's atoms, and its marks are the means around their 10% and 90% points. Its count includes its share of the bonds, so a formally empty shell has one too.", "Energies are from the Fermi level, and states are counted down to −12 eV, or −17 for La 5d and I 5p. A shell may have gaps between its marks, so its centre is a mean and needn't be a level. Weight in a distant band can pull a mark far out, and the centre too.", "Densities of states are of both spins, and are converged to about 5%, except beside narrow peaks and in dips. Those at the Fermi level are averaged over about 0.1 eV, so beside a steep edge they take in its tail.", "The rest of the states lies in shells that aren't named, such as most elements' outer s, or in no orbital, as between the atoms. Most metals' empty p shells aren't projected on, so their neighbours' counts and shares take in part of that weight.", "The d shell of La is wide enough to take in part of the neighbours' states, so its weight in the filled states and at the Fermi level can be too high.", "The f shell of La is empty in the free atom, so its count is mixed in from other states, and its weight in the filled states and at the Fermi level depends much on the projection.", "These states are calculated without spin–orbit coupling, which would split I 5p."], "structure": {"cell": {"a": 7.187, "b": 4.299, "c": 8.412, "beta": 105.4}, "sites": [["La", "2m", 0.2382, 0, 0.8175], ["La", "2n", 0.2266, 0.5, 0.1884], ["Co", "1a", 0, 0, 0], ["Pd", "1e", 0.5, 0.5, 0], ["I", "1f", 0, 0.5, 0.5], ["I", "1g", 0.5, 0, 0.5]], "relaxed_in": "r²SCAN+rVV10", "starting_structure": "a calculated one from the Alexandria database"}, "values": {"filled_shells": {"La 5d": {"electrons_per_atom": 2.1, "centre_eV": -2.03, "lower_mark_eV": -5.1, "upper_mark_eV": -0.4}, "La 4f": {"electrons_per_atom": 0.2, "centre_eV": -1.96, "lower_mark_eV": -4.2, "upper_mark_eV": -0.3}, "Co 3d": {"electrons_per_atom": 7.9, "centre_eV": -1.76, "lower_mark_eV": -2.1, "upper_mark_eV": -1.3}, "Pd 4d": {"electrons_per_atom": 9.1, "centre_eV": -3.94, "lower_mark_eV": -4.2, "upper_mark_eV": -3.7}, "I 5p": {"electrons_per_atom": 5.2, "centre_eV": -4.99, "lower_mark_eV": -5.8, "upper_mark_eV": -3.8}}, "states_at_the_fermi_level_per_eV_per_atom": 0.61, "mean_states_per_eV_per_atom_in_ranges_from_the_fermi_level": {"−1.5 to 0 eV": 0.57, "−0.3 to 0 eV": 0.44, "0 to 0.3 eV": 0.81, "0 to 1.5 eV": 1.04}, "shares_at_the_fermi_level_percent": {"La 5d": 71, "La 4f": 7, "Co 3d": 2, "I 5p": 2, "Pd 4d": 1, "the rest": 17}, "states_at_the_fermi_level_per_eV_per_atom_of_its_element": {"La 5d": 0.86, "La 4f": 0.088, "Co 3d": 0.1, "Pd 4d": 0.034, "I 5p": 0.042}}, "ground_state": {"method": "r²SCAN+rVV10", "program": "our DFT code", "energy_above_hull_meV_per_atom": 0, "magnetic_order": "none"}, "notes_on_the_results": {"notes": ["Within 1.5 eV of the Fermi level the density of states, per eV and atom and averaged over about 0.1 eV, is highest (1.60) at +0.80 eV. Within 1.5 eV of the Fermi level it is lowest (0.35) at −0.30 eV."]}, "run_times": {"this_property": ["Our DFT code, r²SCAN+rVV10 single point with density of states (8 atoms, 200 k-points, 1,200-point k-mesh for the density of states): 26 s on 16 vCPUs (AMD EPYC)."]}}